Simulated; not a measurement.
{"formula": "Y2O3", "space_group": "Pnma", "property": "point defect", "of": {"defect": "Hf on Y's site", "site": ["Y", "4c", 0.2594, 0.25, 0.9492]}, "method": {"name": "r²SCAN supercell at one k-point, searched from several starting structures in PBEsol, relaxed in VASP, given its energies by single points in our DFT code, corrected for its size, and set against HSE06's band edges", "program": "VASP 6.6.1 for the supercells' structures, with our DFT code for their energies, our DFT code for the band edges and the permittivity, and pydefect 0.10.1 for the correction", "known_error": "Twenty donors' levels were 0.15 eV from measured ones on average, but the seven deeper than 0.1 eV were 0.4 off and the worst 1.4; formation energies were 0.5 eV off for Schottky and Frenkel pairs, nearly all in halides, and a like calculation of neutral oxygen vacancies was 0.8 eV off. All those tests but the oxygen vacancies' had VASP's energies for the supercells, and not our DFT code's. The cells weren't relaxed again in our DFT code, which would usually change the energies only slightly."}, "notes": ["Charges from +1 to −1 were calculated, in a supercell of 120 atoms whose images lie 11.6 Å apart. There, at one mean-value k-point, away from Γ, VASP relaxed eleven defect structures with PBEsol, and then, with r²SCAN, the best at each charge that the defect held. A relaxation stops, often at its first step in the second functional, once it is predicted to gain under 4 meV more in the first or 8 meV in the second, and that gain is counted. One that runs out of steps may have up to 50 meV left. The size correction (after Kumagai and Oba) uses a static permittivity of 20 to 31 by axis. Of two sites it is on the one that is lowest at a charge of +1, by 0.76 eV in PBEsol. Its other charges were started only there, and on another site its levels may differ.", "Spin–orbit coupling is left out, though it is strong in the 5d shell of Hf, so any level or spin that involves that shell is less sure.", "The remaining notes are on the crystal's structure and ground state.", "The gap in r²SCAN is typically 20 to 30% too narrow, by our tests."], "caution": "Some of these results are doubtful; see the notes after them.", "values": {"host_band_gap_eV": 4.28, "stable_charges": [1, 0], "further_charges_may_be_stable": true, "transition_levels": [{"charges": "+1/0", "above_valence_band_eV": 4.26, "below_conduction_band_eV": 0.02, "kind": "shallow donor"}], "formation_energy_with_fermi_level_at_valence_band_top_eV": {"+1": -3.6, "0": 0.65}, "formation_energy_with_fermi_level_in_mid_gap_eV": -1.47, "growth_for_these_energies": {"favours_the_defect": "most", "chemical_potentials_from_elements_at_0_K_eV": {"Hf": -0.01, "Y": -0.46}, "in_equilibrium_with": ["solid Hf₆O (structure by analogy)", "solid Y₄Hf₃O₁₂ from our own calculations"]}}, "structure": {"cell": {"a": 5.975, "b": 3.315, "c": 12.926}, "sites": [["Y", "4c", 0.1822, 0.25, 0.198], ["Y", "4c", 0.2594, 0.25, 0.9492], ["O", "4c", 0.0255, 0.25, 0.3916], ["O", "4c", 0.1287, 0.25, 0.7806], ["O", "4c", 0.3614, 0.25, 0.5631]], "relaxed_in": "r²SCAN", "starting_structure": "a calculated one from the Materials Cloud three-dimensional crystals database, as copied in the data set Massive Atomic Diversity"}, "ground_state": {"method": "r²SCAN", "program": "our DFT code", "energy_above_hull_meV_per_atom": 101, "magnetic_order": "none"}, "notes_on_the_results": {"notes": ["Aligned by the mean electrostatic potential, HSE06's valence-band top lies 0.76 eV below r²SCAN's, and its conduction-band bottom 0.21 eV above r²SCAN's, whose gap is 3.30 eV with the supercell's settings. Unless it is said below, a deep level stays put while those edges move, so its depth changes by that edge's shift.", "The formation energies and levels are from single points in our DFT code with r²SCAN, at the same k-point, on the structures that VASP relaxed: the perfect cell's and the defect's at a charge of +1. The elements' energies are our DFT code's too, as the chemical potentials are. The structures, the spins, the orbitals that decide which states count and the band masses are VASP's. So are r²SCAN's own gap and band edges above.", "The level (+1/0) is shallow: no deeper state of its electron was found by a search that began in PBEsol, and a hydrogen-like model with a calculated band mass of 0.68 free-electron masses binds it by roughly 0.016 eV.", "At a charge of +1, it has 7 O at 2.08 to 2.64 Å, where Y had 7 O at 2.23 to 2.60 Å.", "Lower forms of this crystal don't count as competing phases. So where a listed phase is only such a form with defects in it, as judged by its atoms' distances to their neighbours, its energy is raised by this crystal's height above that form.", "Where Hf has a partly filled d or f shell, its levels are less sure, since r²SCAN misplaces such a shell. At a charge of −1 the extra electrons spread widely from each of the search's usual starting structures that settled in PBEsol, whose conduction band lies too low. So four distorted starting structures were relaxed again at a k-point where that band lies 0.44 eV higher. None gave a settled structure with those electrons localised in the gap. A DX centre isn't ruled out.", "O₂ is taken as no richer than at 1000 K and 1 bar, and all else is at 0 K. With the Fermi level less than 3.60 eV above the valence-band top its energy is below zero, so it would form until it had pushed the Fermi level back.", "Only the nearest neighbours are listed, so longer bonds may be left out. HSE06 often makes so wide a gap too narrow, by a few tenths of an eV or, in the widest, by over 2 eV, so levels may lie further from one edge or both than is given, and one just inside the true gap may be missed. The edges' error also passes into the formation energies of charged states, and of those with a shallow or localised carrier.", "The remaining notes are on the crystal's structure and ground state.", "The crystal lies 101 meV per atom above another structure of this formula, a measured one (COD 1513300) in space group Ia-3."]}, "run_times": {"this_property": ["Our DFT code, r²SCAN single point, 3 runs: from 11 s (20 atoms, 36 k-points) to 2.4 min (120 atoms, 1 k-point, charged cell) on 4 vCPUs, summing to 3.0 min.", "Our DFT code, HSE06 single point with band energies (20 atoms, 24 k-points, bands at 2 k-points): 54 s on 16 vCPUs (AMD EPYC).", "Our DFT code, r²SCAN single point with band energies (20 atoms, 135 k-points, bands at 4 k-points): 18 s on 4 vCPUs (AMD EPYC).", "Our DFT code, r²SCAN DFPT Γ-point phonons, permittivity and Born charges with their ground state (20 atoms, 36 k-points, further k-points of its own for the field's response): 48 s on 16 vCPUs (AMD EPYC).", "pydefect, finite-size charge corrections, 12 runs: 2 to 3 s each on 4 vCPUs (AMD EPYC), summing to 29 s.", "Its runs, timed or not, include those on the perfect crystal, and any on an element, but not those behind its hull of competing phases."]}}